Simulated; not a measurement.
{"formula": "CuNi(SO4)2", "space_group": "P2_1/c", "property": "altermagnetism and spin splitting", "method": {"name": "r²SCAN+U (U = 3 eV on Cu and 2.4 eV on Ni)", "program": "dft", "known_error": "Its classing of a given order agreed with a second analysis for all 137 antiferromagnets in our tests, and r²SCAN overstated the largest splitting by 40% in the one metal that we set against photoemission (Yang et al., arXiv:2405.12575)."}, "notes": ["In the calculated order, spins are opposed in all of the Cu–Ni pairs at 3.34 Å and in none of the Cu–Cu pairs at 4.82 Å. The real crystal's pattern can be another.", "The remaining notes are on the crystal's structure and ground state.", "In our tests on ten oxides and oxychlorides of divalent Cu, the gap in r²SCAN with a U missed measured ones by 0.4 eV on average, and was from 1.0 too narrow to 0.4 too wide.", "r²SCAN+U can choose the wrong magnetic order, or give one to a crystal that really has none.", "Where Cu is beyond divalent, the gap and the moments can be false: r²SCAN with a U gave both to LaCuO₃, whose films are paramagnetic metals (Wang et al., arXiv:2504.07369, 2025)."], "structure": {"cell": {"a": 4.821, "b": 8.432, "c": 7.878, "beta": 122.42}, "sites": [["Cu", "2a", 0, 0, 0], ["Ni", "2d", 0.5, 0, 0.5], ["S", "4e", 0.1924, 0.1819, 0.7276], ["O", "4e", 0.1218, 0.6371, 0.951], ["O", "4e", 0.1906, 0.1385, 0.2446], ["O", "4e", 0.244, 0.1194, 0.9167], ["O", "4e", 0.4705, 0.1328, 0.7118]], "relaxed_in": "r²SCAN+U (U = 3 eV on Cu and 2.4 eV on Ni)", "starting_structure": "a guess, made by putting other elements into another crystal's structure, and relaxing or resizing it with learned potentials"}, "values": {"is_altermagnet": true, "largest_spin_moment_within_a_sphere_μB": 1.73, "wave_type": "d", "mean_splitting_in_the_top_1_eV_of_filled_states_eV": 0.028, "mean_splitting_in_the_bottom_1_eV_of_empty_states_eV": 0.002, "largest_splitting_in_those_filled_states_eV": 0.171, "is_clearly_below_other_sorts_of_order": true, "best_other_order_less_best_altermagnet_meV_per_magnetic_atom": 2.2}, "ground_state": {"method": "r²SCAN+U", "program": "dft", "energy_above_hull_meV_per_atom": 0, "magnetic_order": "antiferromagnetic"}, "notes_on_the_results": {"notes": ["It is an altermagnet, of d-wave type. No translation or inversion takes one spin's atoms to the other's, but a twofold screw rotation does. So the two spins' bands are split, with a sign that changes across two surfaces through Γ. Of the orders that were searched, the best that isn't an altermagnet lies 2.2 meV per Cu or Ni atom higher. That compares the best order of each sort on the structure and k-points of the search's rougher runs, and so leaves out what each gains by relaxing. An order that alternates from cell to cell is no altermagnet. For each of the 7 distinct ways to double the cell, the one that is most like this order was also run, with no atom moved from this order's own relaxed structure. The lowest of those, which alternates across the (010) planes, lies 2.2 meV per Cu or Ni atom higher. The energy that is given for the best other order counts the lowest of the doubled cells too.", "The splittings leave out spin–orbit coupling, and are between each band and the same band of the other spin at its k-point. A mean splitting is over a mesh of 251 k-points that is skewed to keep off the planes where symmetry allows no splitting. The largest splitting found in the top 1 eV of the filled states is 0.17 eV, between −1.05 and −0.87 eV from the valence top, at a point near k = (0.33, 0.25, −0.67). Bands are paired in order of energy, which understates a splitting where they cross. Here k is in the reciprocal axes of the conventional cell."]}, "run_times": {"this_property": ["r²SCAN+U single point with band energies (24 atoms, 144 k-points, bands at 125 k-points, spin-polarised): 49 s on 16 vCPUs (AMD EPYC).", "r²SCAN+U single point, 8 runs (spin-polarised): from 24 s (24 atoms, 96 k-points) to 53 s (48 atoms, 48 k-points) on 16 vCPUs (AMD EPYC), summing to 5.5 min.", "Together these used 1.7 vCPU-hours."]}}